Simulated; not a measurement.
{"formula": "Zn2CoO4", "space_group": "P4_122", "property": "band gap", "method": {"name": "HSE06, without phonons or spin–orbit coupling", "program": "dft", "known_error": "In our tests on 44 magnetic insulators of 3d metals, HSE06 missed the measured gap, mostly an edge of absorption, by 0.7 eV on average, and was usually too wide."}, "notes": ["The remaining notes are on the crystal's structure and ground state.", "r²SCAN+U can choose the wrong magnetic order, or give one to a crystal that really has none."], "values": {"band_gap_eV": 2.31, "gap_type": "direct", "valence_top_at": "Γ", "conduction_bottom_at": "Γ", "least_direct_gap_eV": 2.31, "sizes_of_the_largest_moments_within_atomic_spheres_μB": {"Co": 1.02}}, "structure": {"cell": {"a": 5.862, "c": 8.211}, "sites": [["Zn", "4a", 0, 0.25, 0], ["Zn", "4c", 0.2505, 0.2505, 0.375], ["Co", "4b", 0.5, 0.2574, 0], ["O", "8d", 0.033, 0.2735, 0.7498], ["O", "8d", 0.2718, 0.4824, 0.9813]], "relaxed_in": "r²SCAN+U (U = 2.3 eV on Co)", "starting_structure": "a calculated one from the Alexandria database"}, "ground_state": {"method": "r²SCAN+U", "program": "dft", "energy_above_hull_meV_per_atom": 79, "band_gap_eV": 1.09, "magnetic_order": "antiferromagnetic"}, "run_times": {"this_property": ["HSE06 single point with band energies (28 atoms, 32 k-points, bands at 3 k-points, spin-polarised): 3.1 min on 16 vCPUs (AMD EPYC)."]}}